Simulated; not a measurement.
{"material": "amorphous Sc₁O₀.₉₁N₀.₃₉ on SiGe", "family": "amorphous insulators on silicon, germanium and other cubic channels", "design": {"channel": "SiGe", "host": "Sc", "guest": null, "share": 0.4, "nitrogen": 0.3}, "what": "band alignment of amorphous Sc₁O₀.₉₁N₀.₃₉ and SiGe(001), as the mean of 9 stacks", "method": "A stack is periodic, with two abrupt interfaces on SiGe(001), and has no native oxide, interlayer or hydrogen. No fixed charge is added. The insulator has just enough extra anions to take the electrons of the faces' cut bonds. The channel is an unstrained, ordered cell of eight atoms, and not a random alloy. The insulator was melted and quenched between the faces by the learned potential PET-MAD, with every mass set to 25 u, under restraints that keep the channel whole, its back bonds free of anions, the anions apart and the film unpolarised. Then r²SCAN relaxed it for up to about eight steps at one k-point, with the channel's inner planes held, and lined up the two sides by the potentials at their atoms. The insulator's edges are medians over 4 cells of the glass alone, which PET-MAD quenched and r²SCAN relaxed. They are from PBE0 with 1/ε∞ of exact exchange, in one snapshot of PET-MAD's zero-point and 300 K vibrations. The channel's edges are HSE06's at r²SCAN's lattice, with the valence edge raised as spin–orbit coupling raises r²SCAN's. The code is our DFT code, but for the channel's lattice and spin–orbit shift and the glass's ε∞, which are VASP's. VASP is version 6.6.1, in our patched build r9 for the channel, and our patched build r10 for the permittivity. Stacks and cells of the glass are tested by their structures, with limits of our own, and those that fail are left out of the means. A stack fails if no chain of bonds leads through its insulator, if it holds a molecule of N₂, or if it partly crystallised. A cell of the glass fails for either of the last two reasons, and also counts as partly crystallised if neighbouring cations' bond-order vectors q₆ overlap by over 0.5 on average. One with a bond between two anions is also run in r²SCAN on 2×2×2 k-points, and fails unless it has a gap of at least 0.5 eV there. Any that fail several tests are counted under only one. The method's own check against measurements was made without these tests. PET-MAD gives forces in two ways, as the gradient of its energy and by a quicker direct prediction, which needn't agree with it. The glass alone was quenched with the gradient. The stacks, and the glasses in the method's own check against measurements, were quenched with the direct forces. On average, the middles of the stacks' films are 96% as dense as the glass. In 1 of the 9 stacks that count, the film has a bond between two anions. In 4 of the 9 stacks that count, the potential bends inside the channel as if that had lost electrons to the film. The optical permittivity is from r²SCAN in VASP.", "check_against_measurements": {"summary": "This method failed its check, against internal photoemission from one group on 12 channels and photoemission from seven groups on silicon. Between channels, a change in the insulator's conduction edge over the channel's valence edge was 0.68 eV off (root mean square), where 0.5 was allowed and predicting no change gives 0.70. A change of insulator was 0.69 eV off for electrons, against 0.64, and 0.87 for holes, against 0.92. Without silica, both were about twice as far off as predicting no change. Against internal photoemission, the conduction edges of insulators other than silica lay 0.5 eV too low on silicon, on average, and 0.5 eV too high on germanium. Barriers for holes were 0.7 eV too high on average, and Al₂O₃'s and HfO₂'s on silicon 0.9 to 2.3 eV too high. Nine of the alloy channels weren't compared, SiGe among them. The channel's gap, which the barrier for electrons subtracts, is unchecked, as are the density, the permittivity and the bonds.", "properties": {}}, "caveats": ["The potential feels no long-range field, and it sets where the ions near the interface end up, and so the interface's dipole. Melting eight pairs again in r²SCAN moved their mean barriers by up to 0.7 eV, and the standard errors leave that out.", "A stack has a gap if r²SCAN gives it over 0.3 eV at its one k-point. The others are averaged in, and the mean is unsound if they are the majority.", "By our own rule, a cell is partly crystallised if its cations' strongest Bragg peak is over half a perfect crystal's. Glassy ones have 0.15 to 0.4 of it, and some lie between.", "The hybrid's gaps of these glasses can miss those of real films by about 2 eV either way. Silica's is 9.9 eV against a measured 8.9 (Afanas'ev and Stesmans, 2000)."], "percent_of_stacks_with_a_gap": 55.556, "channel_gap_ev": 0.881, "values": {"electron_barrier_ev": 1.618, "hole_barrier_ev": 1.549, "insulator_gap_ev": 4.047, "density_g_cm3": 3.646, "optical_permittivity": 5.119}, "standard_errors_of_sampling": {"electron_barrier_ev": 0.166, "hole_barrier_ev": 0.156, "insulator_gap_ev": 0.028, "density_g_cm3": 0.035, "optical_permittivity": 0.037}, "standard_deviation_between_stacks_ev": 0.449, "with_the_glass_edges_from": {"r2scan": {"electron_barrier_ev": 1.159, "hole_barrier_ev": 0.957}, "hse06": {"electron_barrier_ev": 1.603, "hole_barrier_ev": 1.427}, "dielectric_dependent_pbe0_at_rest": {"electron_barrier_ev": 1.749, "hole_barrier_ev": 1.574}}, "tests_of_the_structures": {"stacks": {"calculated": 10, "passed": 9, "partly_crystallised": 1}, "cells_of_the_glass": {"calculated": 6, "passed": 4, "partly_crystallised": 2}}, "definitions": "The barrier for holes is the channel's valence edge less the insulator's, and that for electrons is the insulator's conduction edge less the channel's. By our own rule, the glass's valence edge passes over one filled level for every 20 anions, which in oxides usually puts it 0.2 to 0.7 eV under the highest, and with nitrogen can put it further. Its conduction edge passes over up to as many empty levels that are spread over fewer than ten atoms.", "run_times": ["r²SCAN and HSE06 on the channel's crystal in our DFT code (8 atoms): 40 s on 16 vCPUs (AMD EPYC).", "melt and quench of the insulator on the channel with PET-MAD, 10 runs (231 atoms): 506 to 1,883 s each on 16 vCPUs (AMD EPYC, Intel Xeon).", "r²SCAN relaxation of the stack in our DFT code, 10 runs (231 atoms): 159 to 809 s each on 16 vCPUs (AMD EPYC, Intel Xeon).", "melt, quench and vibrations of the glass with PET-MAD, on its energy's gradient, 6 runs (106 atoms): 2,979 to 3,150 s each on 4 vCPUs (AMD EPYC).", "r²SCAN relaxation of the glass in our DFT code, 6 runs (106 atoms): 64 to 254 s each on 16 vCPUs (AMD EPYC, Intel Xeon).", "levels of the glass in our DFT code, once with HSE06 and twice with dielectric-dependent PBE0, 6 runs (106 atoms): 307 to 524 s each on 16 vCPUs (AMD EPYC, Intel Xeon)."]}